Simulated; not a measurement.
{"formula": "NiSbAsO6", "space_group": "P-31c", "property": "effective masses", "method": {"name": "r²SCAN+U without spin–orbit coupling or phonons, as the bare bands' conductivity masses, averaged over each edge's carriers at 300 K", "program": "The DFT code and BoltzTraP2 26.3.1"}, "notes": ["A carrier's mass is the harmonic mean over directions.", "The distance to the next band is the least at one k-point, among the states within 0.1 eV of the edge.", "The moments are held in their order, which a real crystal may have lost at 300 K. Another order, even of nearly the same energy, can halve or double a heavy mass.", "These masses can depend strongly on the U, and with the same U two codes differed by a quarter in one of our tests. Real carriers in such a crystal may hop as small polarons, which are left out.", "Coordinates of k are in the reciprocal axes of the conventional cell.", "The remaining notes are on the crystal's structure and ground state.", "In our tests on oxides of divalent Mn or Ni, the gap in r²SCAN with a U was mostly too narrow, by up to 1.8 eV.", "r²SCAN+U can choose the wrong magnetic order, or give one to a crystal that really has none."], "caution": "Some of these results are doubtful; see the notes after them.", "values": {"electron_mass_mₑ": 0.32, "electron_masses_by_direction_mₑ": {"in the ab plane": 0.29, "along c": 0.38}, "electron_density_of_states_mass_mₑ": 0.31, "effective_density_of_conduction_states_at_300_K_per_cm3": 4.4e+18, "conduction_bottom_at": "Γ", "distance_to_the_next_conduction_band_of_its_spin_eV": 1.28, "hole_mass_mₑ": 3.2, "hole_masses_by_direction_mₑ": {"in the ab plane": 7.7, "along c": 1.5}, "hole_density_of_states_mass_mₑ": 7.0, "effective_density_of_valence_states_at_300_K_per_cm3": 4.7e+20, "valence_top_at": "near k = (0.67, −0.33, 0.27)", "distance_to_the_next_valence_band_of_its_spin_eV": 0.12}, "structure": {"cell": {"a": 4.982, "c": 8.853}, "sites": [["Ni", "2b", 0, 0, 0], ["Sb", "2c", "1/3", "2/3", 0.25], ["As", "2d", "2/3", "1/3", 0.25], ["O", "12i", 0.0215, 0.3665, 0.6335]], "relaxed_in": "r²SCAN+U (U = 2.4 eV on Ni)", "starting_structure": "a calculated one from the Alexandria database"}, "ground_state": {"method": "r²SCAN+U", "program": "dft", "energy_above_hull_meV_per_atom": 63, "magnetic_order": "antiferromagnetic"}, "notes_on_the_results": {"on_the_method": {"known_error": "We have no test on magnets or on bands as narrow as its holes', whose masses depend strongly on the functional and the U, and whose real carriers often hop as small polarons."}}, "run_times": {"this_property": ["r²SCAN+U single point with band energies, 6 runs (18 atoms, 320 k-points, spin-polarised): from 17 s (bands at 1 k-point) to 56 s (bands at 320 k-points) on 16 vCPUs (AMD EPYC), summing to 3.4 min.", "BoltzTraP2, band interpolation and Boltzmann transport (18 atoms, 10 bands, 476 irreducible k-points): 12 s on 4 vCPUs (AMD EPYC).", "Together these used 55 vCPU-minutes."]}}